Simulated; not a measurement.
{"formula": "MgPd8Te2", "space_group": "P-1", "property": "Bader charges", "method": {"name": "r²SCAN, with Bader's analysis of the density", "program": "our DFT code", "known_error": "In our tests on over 100 crystals, our DFT code's and VASP's mean charges of an element differed by 0.01 e in the median, and by about 0.3 e at most, in perchlorates, where our DFT code's match a calculation with all the electrons."}, "notes": ["Sites are numbered by element in the order of the structure's list, and are given only where an element's atoms differ by 0.05 e or more.", "A Bader charge is not an oxidation state: in a salt it's usually smaller, and in an alloy it also counts how the atoms share the space.", "Our own script averages the atoms' charges, and gives any maximum of the density on a bond between two like atoms of a non-metal or metalloid to those atoms.", "Electrons between the atoms, as in an electride, count as an atom's unless the density has a maximum there.", "The values leave out spin–orbit coupling."], "structure": {"cell": {"a": 4.948, "b": 5.678, "c": 7.503, "alpha": 107.66, "beta": 107.34, "gamma": 96.73}, "sites": [["Mg", "1a", 0, 0, 0], ["Pd", "2i", 0.1915, 0.9486, 0.3731], ["Pd", "2i", 0.2066, 0.4351, 0.3325], ["Pd", "2i", 0.2673, 0.6315, 0.0324], ["Pd", "2i", 0.3722, 0.8738, 0.7667], ["Te", "2i", 0.2843, 0.3659, 0.6805]], "relaxed_in": "r²SCAN", "starting_structure": "a calculated one from the Alexandria database"}, "values": {"mean_charges_e": {"Mg": 1.6, "Pd": -0.3, "Te": 0.38}, "charges_of_unlike_sites_e": {"Pd1": -0.27, "Pd2": -0.28, "Pd3": -0.35, "Pd4": -0.29}, "mean_basin_volumes_Å3": {"Mg": 6.0, "Pd": 17.9, "Te": 18.6}}, "ground_state": {"method": "r²SCAN", "program": "our DFT code", "energy_above_hull_meV_per_atom": 50, "magnetic_order": "none"}, "notes_on_the_results": {"notes": ["The remaining notes are on the crystal's structure and ground state.", "Another structure of this formula, one from Alexandria in space group C2/m, lies 24 meV per atom below the crystal."]}, "run_times": {"this_property": ["Our DFT code, r²SCAN single point with Bader charges (11 atoms, 560 k-points): 58 s on 16 vCPUs (Intel Xeon)."]}}